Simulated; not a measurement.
{"formula": "CaB2S3O13", "space_group": "P2_1/m", "property": "electric field gradients and quadrupole couplings", "method": {"name": "r²SCAN", "program": "dft", "known_error": "In our tests on 74 crystals, 83 quadrupole couplings of various elements lay typically 10% from the measured ones, and within 25% four times in five, though small ones can be far off."}, "notes": ["The gradients are for atoms at rest. Vzz is the tensor's principal value of largest size. A coupling is the size of eQVzz/h, for the isotope's tabulated quadrupole moment Q (Stone, IAEA, INDC(NDS)-0833, 2021). A site's number counts its element's sites in the structure's order.", "The remaining notes are on the crystal's structure and ground state.", "The gap in r²SCAN is typically 20 to 30% too narrow, by our tests."], "values": {"sites": {"Ca": {"Vzz_1e21_V_per_m2": 2.26, "asymmetry": 0.41, "isotope": "43Ca", "quadrupole_coupling_size_MHz": 2.23, "highest_NQR_line_MHz": 0.47}, "B": {"Vzz_1e21_V_per_m2": -0.76, "asymmetry": 0.15, "Vzz_axis": "towards a neighbouring O", "isotope": "11B", "quadrupole_coupling_size_MHz": 0.744, "highest_NQR_line_MHz": 0.373}, "S1": {"Vzz_1e21_V_per_m2": 5.25, "asymmetry": 0.73, "isotope": "33S", "quadrupole_coupling_size_MHz": 8.81, "highest_NQR_line_MHz": 4.78}, "S2": {"Vzz_1e21_V_per_m2": -5.12, "asymmetry": 0.55, "isotope": "33S", "quadrupole_coupling_size_MHz": 8.59, "highest_NQR_line_MHz": 4.5}, "O1": {"Vzz_1e21_V_per_m2": 10.2, "asymmetry": 0.74, "isotope": "17O", "quadrupole_coupling_size_MHz": 6.29, "highest_NQR_line_MHz": 1.74}, "O2": {"Vzz_1e21_V_per_m2": 12.4, "asymmetry": 0.02, "isotope": "17O", "quadrupole_coupling_size_MHz": 7.65, "highest_NQR_line_MHz": 2.29}, "O3": {"Vzz_1e21_V_per_m2": 13.4, "asymmetry": 0.07, "isotope": "17O", "quadrupole_coupling_size_MHz": 8.31, "highest_NQR_line_MHz": 2.49}, "O4": {"Vzz_1e21_V_per_m2": 16.0, "asymmetry": 0.36, "isotope": "17O", "quadrupole_coupling_size_MHz": 9.9, "highest_NQR_line_MHz": 2.9}, "O5": {"Vzz_1e21_V_per_m2": 15.7, "asymmetry": 0.48, "isotope": "17O", "quadrupole_coupling_size_MHz": 9.69, "highest_NQR_line_MHz": 2.79}, "O6": {"Vzz_1e21_V_per_m2": 12.8, "asymmetry": 0.23, "isotope": "17O", "quadrupole_coupling_size_MHz": 7.92, "highest_NQR_line_MHz": 2.35}, "O7": {"Vzz_1e21_V_per_m2": 13.2, "asymmetry": 0.1, "isotope": "17O", "quadrupole_coupling_size_MHz": 8.18, "highest_NQR_line_MHz": 2.45}, "O8": {"Vzz_1e21_V_per_m2": 15.8, "asymmetry": 0.48, "isotope": "17O", "quadrupole_coupling_size_MHz": 9.79, "highest_NQR_line_MHz": 2.82}}}, "structure": {"cell": {"a": 4.422, "b": 11.811, "c": 8.576, "beta": 106.45}, "sites": [["Ca", "2e", 0.2092, 0.25, 0.0853], ["B", "4f", 0.1314, 0.1449, 0.6682], ["S", "2e", 0.7895, 0.25, 0.399], ["S", "4f", 0.2931, 0.556, 0.1908], ["O", "2e", 0.1374, 0.25, 0.7479], ["O", "2e", 0.46, 0.25, 0.3888], ["O", "2e", 0.8328, 0.25, 0.2377], ["O", "4f", -0.0042, 0.0526, 0.7457], ["O", "4f", 0.0461, 0.6475, 0.5075], ["O", "4f", 0.2428, 0.6335, 0.0559], ["O", "4f", 0.3585, 0.0587, 0.1558], ["O", "4f", 0.4485, 0.1011, 0.6648]], "relaxed_in": "r²SCAN", "starting_structure": "a guess, made by putting other elements into another crystal's structure, and relaxing or resizing it with learned potentials"}, "ground_state": {"method": "r²SCAN", "program": "dft", "energy_above_hull_meV_per_atom": 0, "magnetic_order": "none"}, "notes_on_the_results": {"notes": ["Among the atoms of B, Vzz lies along 2 different directions.", "By Löwdin's projections, B's p orbital along the axis of Vzz holds 0.58 electrons, and the two across it 0.57 each on average. These counts move charge from anions to cations, so they compare only between sites with like neighbours, and to about 0.03 electron. In our tests an imbalance of under 0.2 electron followed the gradient poorly."]}, "run_times": {"this_property": ["r²SCAN single point with electric field gradients (38 atoms, 108 k-points): 21 s on 16 vCPUs (AMD EPYC).", "r²SCAN single point (38 atoms, 108 k-points): 24 s on 16 vCPUs (AMD EPYC).", "Together these used 12 vCPU-minutes."]}}